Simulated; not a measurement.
{"formula": "ZrBeSi", "space_group": "P6_3/mmc", "property": "Seebeck coefficient against doping and temperature", "of": {"carriers": "holes"}, "method": {"name": "Boltzmann equation at a constant relaxation time, on HSE06's bands with spin–orbit coupling, as our own script fitted them to its levels and r²SCAN's", "program": "The DFT code and BoltzTraP2 26.3.1", "known_error": "In our tests on five undoped semimetals at 300 K, it had the wrong sign in two, and missed the measured coefficients by 8 to 79 μV/K, while it gave another, Fe₂VAl, a false gap of about 1 eV. In later tests with the DFT code on ScAs and WSi₂, whose bands overlap by over 1 eV, it had the right signs, and missed their small coefficients by up to 7 μV/K. Our only test on a doped crystal whose bands overlap by over 0.1 eV in r²SCAN was Cu₃SbSe₄, which is really a semiconductor, and there it missed measured coefficients by up to 370 μV/K."}, "notes": ["Each mass is that of one parabolic band with as many holes and the same conductivity or Seebeck coefficient. Those are of the holes alone, and count the undoped crystal's own among them.", "The values without an axis are for grains of all orientations side by side.", "While one sign of carrier conducts, the coefficient depends on how the relaxation time changes with energy, and not on its length. The second set of values has scattering in proportion to the density of states, which in doped crystals missed measurements by more, nearly always falling short, and sometimes had the wrong sign. Among undoped semimetals it had the measured sign in CoSi, NbP, NbAs, TaAs and ScAs, but on r²SCAN's bands not in Fe₂VAl.", "Doping only moves the Fermi level in the static crystal's bands, which is crude at 10²¹ per cm³. Phonon drag and polarons are left out, and whether the crystal can be so doped or so heated isn't calculated."], "caution": "Some of these results are doubtful; see the notes after them.", "values": {"net_doping_per_cm3": [1e+18, 1e+19, 1e+20, 1e+21], "seebeck_coefficient_microvolt_per_K": {"300 K": [-14, -14, -8, 34], "600 K": [-16, -15, -8, 43], "900 K": [-17, -16, -11, 39]}, "seebeck_coefficient_with_scattering_by_density_of_states_microvolt_per_K": {"300 K": [-12, -12, -11, 6], "600 K": [-25, -25, -22, 10], "900 K": [-27, -27, -25, 6]}, "seebeck_coefficient_by_axis_microvolt_per_K": {"a": {"300 K": [-18, -17, -10, 41], "600 K": [-16, -15, -7, 51], "900 K": [-13, -13, -6, 47]}, "c": {"300 K": [-8, -8, -4, 18], "600 K": [-16, -16, -11, 27], "900 K": [-24, -24, -19, 24]}}, "conductivity_over_relaxation_time_1e18_per_ohm_m_s": {"300 K": [110, 110, 110, 140], "600 K": [130, 130, 130, 150], "900 K": [150, 150, 150, 160]}, "conductivity_over_relaxation_time_by_axis_1e18_per_ohm_m_s": {"a": {"300 K": [100, 100, 100, 140], "600 K": [120, 120, 120, 150], "900 K": [150, 150, 150, 170]}, "c": {"300 K": [120, 120, 120, 140], "600 K": [140, 140, 130, 150], "900 K": [160, 160, 150, 160]}}, "undoped_seebeck_coefficient_microvolt_per_K": {"300 K": -14, "600 K": -16, "900 K": -17}, "undoped_seebeck_coefficient_with_scattering_by_density_of_states_microvolt_per_K": {"300 K": -12, "600 K": -25, "900 K": -27}, "undoped_seebeck_coefficient_by_axis_microvolt_per_K": {"a": {"300 K": -18, "600 K": -16, "900 K": -13}, "c": {"300 K": -8, "600 K": -16, "900 K": -24}}, "undoped_conductivity_over_relaxation_time_1e18_per_ohm_m_s": {"300 K": 110, "600 K": 130, "900 K": 150}, "undoped_conductivity_over_relaxation_time_by_axis_1e18_per_ohm_m_s": {"a": {"300 K": 100, "600 K": 120, "900 K": 150}, "c": {"300 K": 120, "600 K": 140, "900 K": 160}}, "undoped_carriers_of_each_sign_per_cm3": {"300 K": 3.2e+20, "600 K": 4.1e+20, "900 K": 5.4e+20}, "fermi_level_below_the_valence_band_top_eV": {"300 K": [0.27, 0.27, 0.29, 0.4], "600 K": [0.27, 0.27, 0.28, 0.39], "900 K": [0.27, 0.27, 0.28, 0.38]}, "conductivity_mass_in_electron_masses": {"300 K": [0.17, 0.17, 0.18, 0.25], "600 K": [0.2, 0.2, 0.2, 0.26], "900 K": [0.23, 0.23, 0.23, 0.27]}, "seebeck_mass_in_electron_masses": {"300 K": [0.89, 0.89, 0.94, 1.6], "600 K": [1.1, 1.1, 1.1, 1.5], "900 K": [1.2, 1.2, 1.2, 1.4]}, "highest_power_factor_over_relaxation_time_1e10_W_per_m_K2_s": {"300 K": 16, "600 K": 28, "900 K": 25}, "doping_at_that_power_factor_per_cm3": {"300 K": 1e+21, "600 K": 1e+21, "900 K": 1e+21}, "seebeck_coefficient_at_that_power_factor_microvolt_per_K": {"300 K": 34, "600 K": 43, "900 K": 39}, "overlap_of_these_bands_eV": 0.82}, "structure": {"cell": {"a": 3.729, "c": 7.238}, "sites": [["Zr", "2a", 0, 0, 0], ["Be", "2c", "1/3", "2/3", 0.25], ["Si", "2d", "1/3", "2/3", 0.75]], "relaxed_in": "r²SCAN", "starting_structure": "a calculated one from the Materials Project"}, "ground_state": {"method": "r²SCAN", "program": "dft", "energy_above_hull_meV_per_atom": 0, "magnetic_order": "none"}, "notes_on_the_results": {"notes": ["The bands are r²SCAN's, corrected by a fit to HSE06's own levels at 82 k-points. Near the edges the fit misses a point that is left out of it by about 15 meV, on average.", "The bands have an overlap of 0.82 eV, against an overlap of 0.64 eV in r²SCAN with spin–orbit coupling. A narrow gap or an overlap can change much with the method, and these results with it.", "Within 0.3 eV of their top, the valence bands have maxima at a point near k = (0.05, 0.02, 0) (one valley), at A (one valley, shared by 2 bands, 0.11 eV lower) and at a point near k = (0.25, 0.25, 0.02) (6 valleys, 0.15 eV lower). Here k is in the reciprocal axes of the conventional cell. Valleys with a barrier of under 15 meV between them count as one.", "BoltzTraP2 interpolated the bands from 652 k-points that symmetry leaves distinct, and misses further points in and around the overlap by about 8 meV.", "If the real crystal has a gap, even HSE06 may leave it too narrow or closed, since the structure was relaxed without one, which can move the bonds that set it.", "The undoped crystal's own electrons and holes change the coefficient by 10 μV/K or more up to 10²¹ per cm³ at 300 K, up to 10²¹ at 600 K and up to 10²¹ at 900 K, and the second set's often at heavier doping and lower temperature too. Those values, of which some even have their sign reversed, hang on the overlap, and on giving electrons and holes the same relaxation time.", "The undoped values hang on the overlap, and the coefficient above all on the assumption that electrons and holes have the same relaxation time.", "The highest power factor is sought among the dopings of 10¹⁷ to 10²¹ per cm³ that give the coefficient the carriers' own sign, and leave the Fermi level within 0.5 eV of the overlap. At 300, 600 and 900 K it is still rising at one of those limits. At 300, 600 and 900 K its coefficient is under 100 μV/K in size, so the carriers' own conduction of heat would leave a poor thermoelectric."]}, "run_times": {"this_property": ["r²SCAN+SOC single point with band energies, 8 runs (6 atoms, 726 k-points): from 7 s (bands at 42 k-points) to 13 s (bands at 248 k-points) on 16 vCPUs (AMD EPYC), summing to 71 s.", "Gaussian-process model of a hybrid's correction to the bands, 4 runs: 2 to 3 s each on 4 vCPUs (AMD EPYC), summing to 9 s.", "HSE06+SOC single point with band energies, 3 runs (6 atoms, 108 k-points, light settings): from 53 s (bands at 20 k-points) to 60 s (bands at 28 k-points) on 16 vCPUs (AMD EPYC), summing to 2.9 min.", "BoltzTraP2, band interpolation and Boltzmann transport (6 atoms, 10 bands, 652 irreducible k-points): 52 s on 4 vCPUs (AMD EPYC).", "BoltzTraP2, band interpolation and search for valleys (6 atoms, 10 bands, 652 irreducible k-points): 44 s on 4 vCPUs (AMD EPYC).", "Together these used 72 vCPU-minutes."]}}